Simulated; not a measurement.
{"formula": "CsRb2CeI8", "space_group": "P2/m", "property": "magnetic ground state among collinear orders", "method": {"name": "r²SCAN+rVV10", "program": "dft", "known_error": "On compounds of Ce, Yb and the actinides in our tests, it told rightly whether a magnet has a net moment or is an antiferromagnet in 29 of 41, and gave moments to 30 of 43 that have no magnetic order. Its competing phases and elements may have used any of our builds. Put on one zero, their energies agreed within 0.13 meV per atom in nine of ten, but about one magnetic run in fifty ended in another state."}, "notes": ["The moments are spins alone, and a site's is that within a sphere whose radius is about 0.4 of its atom's shortest bond.", "The values with spin–orbit coupling rest on a further run, with no atom moved and the spins started along c. All the others leave it out.", "The polarisation is averaged over about 0.1 eV.", "r²SCAN leaves the 4f electron of trivalent Ce at the Fermi level, which can make an insulator a metal. A partly filled 4f shell has several states in r²SCAN, and a calculation can end in one that is up to 0.1 eV per atom above the lowest.", "Without a U, r²SCAN+rVV10 can turn an insulating oxide or halide with moments into a metal.", "r²SCAN+rVV10 can give a metal moments that are too large, or that the real one lacks, and can choose the wrong order."], "caution": "Some of these results are doubtful; see the notes after them.", "structure": {"cell": {"a": 6.585, "b": 8.112, "c": 10.404, "beta": 108.56}, "sites": [["Cs", "1a", 0, 0, 0], ["Rb", "2n", 0.3356, 0.5, 0.6791], ["Ce", "1c", 0, 0, 0.5], ["I", "2m", 0.3759, 0, 0.7625], ["I", "2n", 0.2465, 0.5, 0.0007], ["I", "4o", 0.1855, 0.2588, 0.3624]], "relaxed_in": "r²SCAN+rVV10", "starting_structure": "a calculated one from the Alexandria database"}, "values": {"magnetic_order": "ferromagnetic", "kind_of_order_is_decided_in_this_method": false, "net_moment_μB_per_formula_unit": 0.11, "magnetisation_T": 0.002, "site_moments_μB": {"Ce": 0.18}, "spin_polarisation_at_fermi_level_percent": 88, "with_spin_orbit": {"sizes_of_spin_moments_μB": {"Ce": 0.27}, "net_spin_moment_μB_per_formula_unit": 0.19}, "without_it_on_the_same_k_points": {"sizes_of_spin_moments_μB": {"Ce": 0.29}, "net_spin_moment_μB_per_formula_unit": 0.2}, "list_of_orders": [{"order": "spins opposed in none of the Ce–Ce pairs at 6.49 Å, all at 8.19 Å and all at 10.40 Å (0.3 μB on Ce)", "energy_meV_per_magnetic_atom": -0.2}, {"order": "spins opposed in none of the Ce–Ce pairs at 6.49 Å, all at 8.19 Å and none at 10.40 Å (0.3 μB on Ce)", "energy_meV_per_magnetic_atom": -0.2}, {"order": "spins opposed in none of the Ce–Ce pairs at 6.49 Å, none at 8.19 Å and all at 10.40 Å (0.3 μB on Ce)", "energy_meV_per_magnetic_atom": 0.0}, {"order": "parallel spins (0.4 μB on Ce)", "energy_meV_per_magnetic_atom": 0}, {"order": "spins opposed in all of the Ce–Ce pairs at 6.49 Å, none at 8.19 Å and all at 10.40 Å (0.4 μB on Ce)", "energy_meV_per_magnetic_atom": 0.0}]}, "ground_state": {"method": "r²SCAN+rVV10", "program": "dft", "energy_above_hull_meV_per_atom": 34}, "notes_on_the_results": {"notes": ["By their coarse meshes of k-points, the list's energies can be several meV off.", "The magnetic order is undecided, since the lowest states are too close to rank with confidence. The values are for one of them.", "No state is clearly lower than this one, of those found from nine collinear starts. The list's distances and energies, per Ce, are from rougher runs with fewer k-points, on the structure relaxed from parallel spins. With the two compared states relaxed and with the full k-points, the best other state lies 0.1 meV per Ce lower. That is so slight that parallel spins are shown by convention. The list leaves out further states, from 0.0 up."]}}